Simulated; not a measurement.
{"material": "amorphous SiO₂/largely crystalline HfO₂ with an oxide layer of 50% Gd and 50% Y", "family": "dipole layers between amorphous silica and largely crystalline hafnia", "design": {"dopant": "Y", "codopant": "Gd", "share": 50}, "added_cations_1e14_per_cm2": {"Gd": 3.63, "Y": 3.63}, "method": "Learned potentials made this structure. NEP89 quenched the two films, and PET-MAD relaxed them, and then, with every mass set to 25 u, melted the middle of the stack at 5000 K, held it at 3200 K for 4.5 ps, cooled it to 1400 K in 9 ps and then to 100 K, and relaxed it. r²SCAN in VASP at 420 eV (PAW, Γ point, dipole correction) then relaxed it for up to 12 steps, towards 0.12 eV/Å. Atoms tagged 0 stayed where the potentials put them, and those tagged 2 moved as one body. A threshold shift is the vacuum step of a blank, which is the same stack with a layer of HfO₂, less this stack's. The learned potential is poor for open 4f shells, so it melted Y in place of Gd, and only the DFT relaxation tells the two apart. There Gd is trivalent, with its 4f electrons held in the core, so their levels are left out of the gap. Our DFT code has no PAW file of Eu, Gd or Yb with 4f in the core, so VASP calculated these cells. The undoped ones are our DFT code's.", "check_against_measurements": "This method missed its check: for six elements, differences between mean shifts were 0.32 V off, where 0.25 was allowed and predicting no change gives 0.44. That supports a large change's direction, and not its size. The other quantities are unchecked. Measured with Gd alone, in other stacks: about −0.35 V from a cap of unknown dose, though +0.11 V without the gate's silicon overlayer (Caraveo-Frescas et al., Applied Physics Letters, 2012). Measured with Y alone, in other stacks: −0.14 V for 0.1 nm of its oxide, and −0.22 V for 0.7 nm (Zheng et al., IEEE Transactions on Electron Devices, 2022).", "limits": "There is no silicon channel, gate metal or fixed charge, and the layer was put at the interface by hand. The potentials have no explicit long-range electrostatics. PET-MAD's energies favour large dipoles more than r²SCAN's do, so it probably exaggerates differences between layers. The slab's free faces can set its gap. The melt's height is fixed by an assumed volume for each oxide, which the added thickness mostly repeats.", "note": "This is one small glass. Its step scatters from glass to glass by 0.6 to 1.2 V, depending on the layer, so only the mean of many is a prediction. A state's shares are of its weight inside VASP's PAW spheres, and another division would give other shares.", "zero_of_the_shifts": "The blank only adds HfO₂ to HfO₂, which should shift nothing, yet its vacuum step lies 0.26 ± 0.05 V from that of the stack with no layer, for an unknown cause. So the zero of these shifts is unsure by about that much, and those from the blank were mostly more negative than the measured ones.", "threshold_shift_of_all_cells_V": {"mean": -0.5, "standard_error": 0.072, "cells": 128, "mean_from_the_stack_with_no_layer": -0.236}, "r2SCAN": {"vacuum_step_hafnia_less_silica_eV": -0.81, "slab_gap_eV": 4.336, "highest_filled_state_shares": {"O": 0.97, "Si": 0.01, "Hf": 0.0, "Y": 0.0, "Gd": 0.02}, "lowest_empty_state_shares": {"O": 0.15, "Si": 0.0, "Hf": 0.85, "Y": 0.0, "Gd": 0.0}, "threshold_shift_V": -0.156, "largest_force_left_eV_per_angstrom": 0.318, "dopants": {"Gd": {"effective_coordination_number": 4.86, "oxygen_bond_angstrom": 2.271, "share_of_its_oxygens_on_Si": 0.76, "share_of_its_oxygens_on_Hf": 0.33}, "Y": {"effective_coordination_number": 5.4, "oxygen_bond_angstrom": 2.289, "share_of_its_oxygens_on_Si": 0.5, "share_of_its_oxygens_on_Hf": 0.55}}, "Si_O_Si_bridges": 38, "oxygens_on_one_Si": 20, "O_O_bonds": 0}, "HSE06_on_that_structure": {"slab_gap_eV": 5.411}, "structure_from_the_learned_potentials": {"cell_angstrom": [10.5, 10.5, 29.0], "elements": "O Si Si Si O O O Si O O O O O O O Si O O Si Si O O Si O O Si O O Si O Si O Si O Si O O O Si O O O O O Si Si O O O Si O O O O Si O O Si O O O O O Si O Si O Si Si Si O O O O Hf O O O Hf Hf O Hf O Hf Hf O O Hf O O O O Hf O O O O Hf Hf O O O Hf O O Hf O O O O Hf O Hf Hf O O Hf Hf Hf O O O O O O O O O Hf O O Hf Hf Hf Hf O O O O Hf O O O O O O Y O Gd O Y O Y O Gd O O O O Gd O Y O Gd", "tags": "00010101100101010011101101110001011110000001000010010101011110101100010112121211111222221212111212222222112122211212121121221211112122121122211111111111111111111111", "positions_angstrom": [[7.743, 0.365, 5.448], [9.655, 6.299, 8.067], [7.18, 1.645, 6.323], [9.058, 6.733, 11.263], [1.966, 5.513, 5.65], [2.829, 3.918, 9.588], [10.245, 7.582, 7.282], [2.552, 9.285, 10.154], [3.888, 9.956, 10.691], [6.762, 8.245, 5.254], [7.498, 1.3, 7.901], [7.644, 8.569, 13.944], [8.402, 5.485, 7.416], [6.634, 2.704, 13.683], [0.429, 5.288, 7.989], [8.757, 9.283, 13.054], [3.124, 0.401, 6.675], [3.268, 7.054, 7.413], [1.54, 9.436, 16.545], [6.084, 5.881, 12.222], [4.476, 6.412, 9.589], [9.973, 4.476, 5.697], [3.714, 6.667, 10.993], [1.263, 10.104, 10.808], [5.882, 6.712, 7.241], [10.277, 5.242, 13.615], [7.519, 6.342, 11.65], [7.146, 10.341, 10.051], [1.796, 0.036, 7.545], [5.55, 1.588, 6.124], [4.544, 6.226, 7.999], [9.308, 8.261, 11.858], [3.195, 3.532, 8.091], [9.296, 6.684, 9.636], [2.842, 2.447, 14.799], [1.93, 1.41, 13.891], [1.291, 2.142, 11.064], [1.057, 1.199, 8.439], [6.973, 10.341, 8.45], [4.412, 6.795, 5.114], [4.245, 4.676, 7.617], [9.366, 8.758, 5.263], [4.045, 2.17, 8.2], [5.802, 4.35, 11.619], [7.913, 9.271, 5.843], [8.308, 4.665, 6.019], [7.144, 5.593, 5.216], [2.264, 9.379, 8.59], [5.068, 7.183, 11.83], [2.872, 6.86, 5.835], [5.365, 10.351, 8.092], [2.532, 7.797, 10.827], [7.734, 9.245, 7.492], [4.972, 1.839, 11.846], [6.051, 6.814, 5.629], [3.123, 9.772, 16.897], [7.751, 3.126, 5.993], [8.138, 0.871, 10.928], [7.898, 0.042, 12.322], [5.117, 7.769, 15.507], [8.38, 1.817, 16.066], [1.903, 3.441, 7.079], [10.021, 5.686, 12.039], [0.908, 4.65, 6.556], [3.15, 5.52, 11.952], [6.231, 2.839, 12.124], [0.64, 10.018, 6.574], [0.274, 8.526, 6.082], [4.538, 0.976, 7.242], [0.696, 1.072, 10.085], [1.712, 7.989, 5.445], [9.57, 0.911, 10.244], [5.879, 4.076, 20.076], [2.219, 5.854, 22.064], [10.271, 2.178, 19.686], [10.192, 2.359, 21.858], [5.975, 6.03, 18.235], [2.22, 9.355, 22.067], [4.933, 2.252, 19.65], [4.623, 6.166, 19.756], [6.12, 2.339, 17.949], [10.261, 5.962, 19.748], [1.013, 0.543, 20.273], [3.686, 9.354, 23.464], [6.35, 0.611, 22.363], [7.465, 2.362, 22.065], [4.938, 5.86, 21.88], [6.35, 7.608, 22.363], [3.762, 7.916, 19.415], [4.981, 0.608, 23.837], [2.993, 5.215, 19.372], [7.796, 4.111, 23.881], [0.098, 9.282, 19.658], [9.389, 0.271, 18.99], [0.516, 4.116, 20.223], [7.463, 9.36, 22.068], [1.474, 8.597, 15.16], [3.686, 2.353, 23.465], [8.942, 2.359, 23.445], [10.235, 7.609, 23.812], [7.794, 0.612, 23.88], [10.191, 5.858, 21.858], [3.685, 5.854, 23.462], [4.937, 9.359, 21.881], [1.0, 7.517, 20.264], [2.673, 1.386, 17.502], [2.538, 7.603, 23.881], [8.446, 7.397, 16.86], [2.538, 4.104, 23.88], [4.981, 7.605, 23.838], [1.106, 0.604, 22.346], [8.541, 2.805, 18.908], [4.726, 9.643, 15.601], [1.106, 4.104, 22.343], [3.792, 0.565, 19.106], [2.537, 0.603, 23.886], [7.138, 4.193, 18.358], [8.942, 5.858, 23.445], [2.115, 4.44, 17.815], [0.385, 5.559, 17.845], [10.236, 4.106, 23.813], [1.106, 2.464, 18.261], [10.233, 0.608, 23.813], [4.981, 4.107, 23.839], [6.184, 7.656, 20.315], [4.938, 2.361, 21.882], [6.236, 0.35, 15.969], [6.19, 0.695, 20.18], [4.964, 9.395, 19.724], [3.935, 1.626, 15.723], [2.22, 2.352, 22.067], [7.473, 7.457, 18.604], [1.105, 7.605, 22.343], [8.942, 9.358, 23.445], [6.561, 2.424, 15.644], [7.465, 5.859, 22.066], [0.732, 8.646, 17.693], [6.946, 4.292, 16.339], [7.796, 7.608, 23.88], [6.35, 4.11, 22.364], [10.191, 9.358, 21.858], [6.37, 9.215, 18.259], [3.634, 2.994, 18.223], [8.37, 5.572, 19.173], [10.034, 10.114, 13.675], [9.083, 7.952, 19.651], [3.433, 5.832, 14.413], [5.802, 5.711, 13.785], [5.394, 10.109, 12.078], [9.174, 6.011, 14.57], [0.104, 6.848, 16.098], [1.16, 5.924, 14.187], [1.698, 9.886, 13.247], [3.447, 3.629, 13.9], [10.322, 1.893, 15.038], [10.226, 3.65, 13.844], [2.8, 5.584, 16.404], [0.996, 0.456, 16.442], [4.012, 9.819, 13.718], [7.127, 6.75, 15.217], [1.813, 2.951, 15.97], [7.548, 0.65, 18.025], [7.474, 2.314, 11.164], [3.044, 3.295, 11.542]]}, "structure_after_r2SCAN": {"cell_angstrom": [10.5, 10.5, 29.0], "elements": "O Si Si Si O O O Si O O O O O O O Si O O Si Si O O Si O O Si O O Si O Si O Si O Si O O O Si O O O O O Si Si O O O Si O O O O Si O O Si O O O O O Si O Si O Si Si Si O O O O Hf O O O Hf Hf O Hf O Hf Hf O O Hf O O O O Hf O O O O Hf Hf O O O Hf O O Hf O O O O Hf O Hf Hf O O Hf Hf Hf O O O O O O O O O Hf O O Hf Hf Hf Hf O O O O Hf O O O O O O Y O Gd O Y O Y O Gd O O O O Gd O Y O Gd", "tags": "00010101100101010011101101110001011110000001000010010101011110101100010112121211111222221212111212222222112122211212121121221211112122121122211111111111111111111111", "positions_angstrom": [[7.743, 0.365, 5.448], [9.655, 6.299, 8.067], [7.18, 1.645, 6.323], [9.242, 7.012, 11.207], [1.966, 5.513, 5.65], [2.795, 3.881, 9.595], [10.245, 7.582, 7.282], [2.459, 9.33, 10.168], [3.606, 10.149, 10.977], [6.762, 8.245, 5.254], [7.498, 1.3, 7.901], [8.226, 8.719, 14.005], [8.402, 5.485, 7.416], [6.757, 2.909, 13.459], [0.429, 5.288, 7.989], [9.083, 9.546, 12.968], [3.124, 0.401, 6.675], [3.268, 7.054, 7.413], [1.877, 9.743, 16.312], [6.281, 6.1, 12.105], [4.562, 6.446, 9.566], [9.973, 4.476, 5.697], [3.814, 6.751, 10.957], [1.104, 10.064, 10.719], [5.882, 6.712, 7.241], [10.68, 5.52, 13.464], [7.72, 6.655, 11.662], [7.142, 10.341, 10.05], [1.796, 0.036, 7.545], [5.55, 1.588, 6.124], [4.544, 6.226, 7.999], [9.508, 8.557, 11.693], [3.195, 3.532, 8.091], [9.334, 6.791, 9.588], [3.238, 2.764, 14.71], [2.377, 1.805, 13.666], [1.201, 2.058, 11.103], [1.057, 1.199, 8.439], [6.973, 10.341, 8.45], [4.412, 6.795, 5.114], [4.245, 4.676, 7.617], [9.366, 8.758, 5.263], [4.045, 2.17, 8.2], [6.075, 4.622, 11.411], [7.913, 9.271, 5.843], [8.308, 4.665, 6.019], [7.144, 5.593, 5.216], [2.264, 9.379, 8.59], [5.17, 7.325, 11.745], [2.872, 6.86, 5.835], [5.365, 10.351, 8.092], [2.609, 7.832, 10.741], [7.734, 9.245, 7.492], [4.92, 2.186, 11.717], [6.051, 6.814, 5.629], [3.44, 10.023, 16.755], [7.751, 3.126, 5.993], [8.146, 0.94, 10.847], [8.029, 0.201, 12.293], [5.454, 8.032, 15.312], [8.683, 2.179, 15.788], [1.903, 3.441, 7.079], [10.293, 6.03, 11.94], [0.908, 4.65, 6.556], [3.252, 5.639, 11.928], [6.264, 3.091, 11.934], [0.64, 10.018, 6.574], [0.274, 8.526, 6.082], [4.538, 0.976, 7.242], [0.633, 1.055, 10.045], [1.712, 7.989, 5.445], [9.51, 0.979, 10.061], [6.237, 4.418, 19.79], [2.554, 6.22, 21.754], [10.566, 2.527, 19.416], [10.527, 2.724, 21.547], [6.326, 6.373, 17.933], [2.555, 9.72, 21.757], [5.283, 2.588, 19.383], [4.966, 6.495, 19.458], [6.424, 2.685, 17.667], [10.59, 6.338, 19.454], [1.349, 0.894, 19.962], [4.02, 9.719, 23.154], [6.685, 0.976, 22.052], [7.8, 2.727, 21.755], [5.272, 6.225, 21.57], [6.685, 7.974, 22.053], [4.108, 8.231, 19.141], [5.315, 0.973, 23.527], [3.366, 5.505, 19.177], [8.131, 4.476, 23.571], [0.392, 9.64, 19.394], [9.691, 0.636, 18.748], [0.851, 4.483, 19.908], [7.797, 9.725, 21.758], [1.777, 8.921, 14.928], [4.02, 2.718, 23.154], [9.277, 2.724, 23.135], [10.57, 7.974, 23.502], [8.129, 0.977, 23.57], [10.526, 6.223, 21.547], [4.019, 6.219, 23.152], [5.272, 9.724, 21.571], [1.321, 7.894, 19.972], [2.958, 1.668, 17.362], [2.872, 7.968, 23.571], [8.783, 7.729, 16.651], [2.872, 4.469, 23.57], [5.316, 7.97, 23.528], [1.441, 0.969, 22.035], [8.856, 3.151, 18.615], [5.108, 9.885, 15.571], [1.44, 4.469, 22.032], [4.145, 0.88, 18.896], [2.872, 0.968, 23.575], [7.478, 4.532, 18.092], [9.277, 6.223, 23.135], [2.43, 4.736, 17.645], [0.776, 5.962, 17.587], [10.571, 4.471, 23.503], [1.378, 2.785, 18.008], [10.568, 0.974, 23.503], [5.316, 4.472, 23.529], [6.524, 8.019, 20.02], [5.273, 2.726, 21.572], [6.599, 0.662, 15.711], [6.545, 1.02, 19.883], [5.278, 9.725, 19.44], [4.26, 1.896, 15.658], [2.555, 2.718, 21.757], [7.792, 7.796, 18.351], [1.44, 7.97, 22.033], [9.276, 9.723, 23.135], [6.83, 2.716, 15.425], [7.799, 6.224, 21.756], [1.0, 9.012, 17.45], [7.277, 4.595, 16.086], [8.13, 7.974, 23.569], [6.685, 4.475, 22.053], [10.526, 9.724, 21.547], [6.605, 9.534, 17.9], [3.9, 3.266, 18.087], [8.709, 5.921, 18.865], [10.347, 10.488, 13.458], [9.397, 8.301, 19.39], [3.784, 6.137, 14.32], [6.026, 5.886, 13.66], [5.439, 10.532, 12.005], [9.514, 6.038, 14.494], [0.336, 7.238, 15.873], [1.486, 6.294, 14.082], [2.038, 10.272, 13.052], [3.89, 3.94, 13.861], [10.66, 2.21, 14.805], [10.888, 3.922, 13.462], [3.329, 5.771, 16.306], [1.373, 0.776, 16.177], [4.289, 10.116, 13.743], [7.436, 6.876, 15.08], [2.149, 3.266, 15.811], [7.862, 0.983, 17.75], [7.401, 2.35, 10.977], [2.796, 3.443, 11.685]]}, "run_times": ["melt and quench of 2 cells with the learned potential PET-MAD, 64 runs (164 atoms): 1,919 to 4,267 s each on 4 vCPUs (AMD EPYC, Intel Xeon).", "r²SCAN relaxation in VASP, 128 runs (164 atoms): 941 to 3,904 s each on 16 vCPUs (AMD EPYC, Intel Xeon).", "HSE06 single point in VASP, 4 runs (164 atoms): 1,253 to 2,311 s each on 16 vCPUs (AMD EPYC, Intel Xeon)."]}